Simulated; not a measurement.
{"formula": "Cu2ZnTiS4", "space_group": "I-42m", "property": "Pockels effect", "method": {"name": "r²SCAN perturbation theory for χ⁽²⁾, the Raman tensors, the Born charges and the vibrations at Γ, in a clamped cell at 0 K and at low optical frequency", "program": "The DFT code, with our own scripts for combining those by Veithen, Gonze and Ghosez's formula", "known_error": "In our tests on three crystals whose gaps in r²SCAN are under 1.5 eV, CdSe's r was 0.9 times the measured one, GaAs's 1.4 times, and CuCl's had the wrong sign."}, "notes": ["r is in Voigt's notation, with x, y and z along a, b and c. Symmetry gives the entries that aren't listed, and all change sign in the inverted crystal.", "Each largest value is over all polarisations of the light and directions of the field. The field's sense, which isn't given, is the one that makes r positive, and its parts' signs follow that.", "A field E changes the refractive index n by −n³rE/2.", "Copper's filled 3d levels lie too high in r²SCAN, which often makes the gap far too narrow, so the electrons' response may be several times too large.", "The remaining notes are on the crystal's structure and ground state.", "r²SCAN puts Cu's and Ag's filled d levels too high, so such a compound's gap is typically 0.6 to 1.1 eV too narrow, and can close."], "values": {"largest_r_pm_per_V": 4.22, "largest_n3r_pm_per_V": 133, "largest_n3r_over_the_permittivity_along_the_field_pm_per_V": 10.1, "of_the_largest_r": {"light_polarised": "at θ = 53° from z and φ = 45° from x", "field": "at θ = 59° from z and φ = 45° from x", "electrons_part_pm_per_V": 3.08, "ions_part_pm_per_V": 1.13, "clamped_permittivity_along_the_field": 13.2, "vibrations_that_give_most": [{"frequency_cm-1": 255, "part_pm_per_V": 0.64, "kinetic_energy": "74% on S and 22% on Cu"}, {"frequency_cm-1": 400, "part_pm_per_V": 0.38, "kinetic_energy": "53% on S and 47% on Ti"}, {"frequency_cm-1": 100, "part_pm_per_V": 0.2, "kinetic_energy": "61% on Cu, 20% on S and 14% on Ti"}]}, "r_pm_per_V": {"r41": 3.76, "r63": 3.41}, "electrons_parts_pm_per_V": {"r41": 2.56, "r63": 2.97}, "ions_parts_pm_per_V": {"r41": 1.19, "r63": 0.44}, "refractive_indices_for_light_polarised": {"across c": 3.067, "along c": 3.306}}, "structure": {"cell": {"a": 5.353, "c": 10.512}, "sites": [["Cu", "4d", 0, 0.5, 0.25], ["Zn", "2a", 0, 0, 0], ["Ti", "2b", 0, 0, 0.5], ["S", "8i", 0.2464, 0.2464, 0.3727]], "relaxed_in": "r²SCAN", "starting_structure": "a calculated one from the Alexandria database"}, "ground_state": {"method": "r²SCAN", "program": "dft", "energy_above_hull_meV_per_atom": 37, "magnetic_order": "none"}, "notes_on_the_results": {"notes": ["The electrons' response keeps r²SCAN's own gap, which is about 0.8 eV on its k-mesh, though a mesh can miss the band edges. The cell is clamped, as above its acoustic resonances, so the part that a piezoelectric strain adds is left out.", "The product n³r is largest for about the same light and field as r.", "The ratio of n³r to the clamped permittivity along the field is largest for about the same light and field as r."]}, "run_times": {"this_property": ["r²SCAN DFPT Raman tensors and χ⁽²⁾ with their ground state (8 atoms, 5×5×5 k-mesh, 7×7×7 k-mesh for the density and further k-points of its own for the field's response): 64 s on 16 vCPUs (AMD EPYC).", "r²SCAN DFPT Γ-point phonons, permittivity and Born charges with their ground state (8 atoms, 147 k-points, further k-points of its own for the field's response): 23 s on 16 vCPUs (AMD EPYC).", "Together these used 23 vCPU-minutes."]}}